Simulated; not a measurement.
{"stack_from_the_bottom_up": "Mo(110) | 4 atomic planes of Ir(111) | Mo(110)", "subject": "The electrical resistance and the adhesion of a thin crystalline layer between two conductors, as at the floor of a via in a chip's wiring.", "series": ["Conductors on both sides of 4 atomic planes of Ir(111) (what changes is the conductor, and with it the match of the lattices)", "Liners between two crystals of Mo(110) (what changes is the liner, which is one sheet, a film of about 1 nm, or a few such films)"], "method": {"structure": "Plane-wave PAW r²SCAN in our DFT code, at 0 K, with a smooth cutoff centred on 570 eV and no spin–orbit coupling. The slab has 200 atoms and 98 Å², with vacuum beyond it and a dipole correction. Its crystals share one plane lattice, at which each bulk was relaxed along the normal. Each lead's outer planes keep that bulk's spacing, and the upper ones move as one block. The rest was relaxed with 10 k-points in the plane and 0.2 eV of Gaussian smearing, without spin.", "search": "The learned potentials PET-MAD-XS and PET-MAD proposed forms, in 360 relaxations and short anneals. Those varied each crystal's translation and twin, and the number of each lead's atoms at its face (by whole formula units), which come from or go to its bulk. 2 of 2 independent searches ended within 0.01 J/m² of PET-MAD's lowest. r²SCAN relaxed 4 forms, and the lowest that kept both leads' crystals whole is given. The faces, their terminations and orientation, and the repeat were chosen, and not searched. The interfaces were kept sharp, so mixing and reaction weren't tried.", "resistance": "Landauer transmission at zero bias between two semi-infinite perfect crystals, from plane-wave PAW DFT in our DFT code, in r²SCAN, PBEsol and LAK (the meta-GGA of Lebeda, Aschebrock and Kümmel), all on one structure. The junction's potential comes from a slab of 340 atoms, with about 15 Å or more of each crystal, k-points that span 38 Å or more, a Gaussian smearing of 0.1 eV and no search for lower electronic states. Each crystal's potential comes from a bulk run of its own. The plane waves fade out smoothly around 570 eV in r²SCAN, 330 eV in PBEsol and 570 eV in LAK. The conductance per area, G, is averaged over the electrons' energies at 300 K, with the atoms at rest, and is summed over 50 inequivalent k-points in r²SCAN, on a fixed mesh of 12×8. With G₁ and G₂ the perfect crystals' ballistic conductances, the specific resistance is 1/G − (1/G₁ + 1/G₂)/2, a formula that takes the arriving electrons' directions to be randomised. 1 fΩ m² is 10⁻¹⁵ Ω m².", "adhesion": "The work of adhesion parts two materials. A bare lead is left with a perfect, pure face, for which any atoms come from or go to its bulk, and a film stays on its other side. The stack has the same layers from both ends, so only its upper side was parted. Each half keeps the stack's plane lattice, and was shaken and relaxed by r²SCAN, with no search for reconstructions. The energies are single points with 18 k-points and 0.15 eV of smearing, extrapolated to none, each with a search for lower electronic states, which tries other magnetic orders in r²SCAN only. PBEsol and RPBE use r²SCAN's structures, scaled evenly to their own mean volume of the two leads."}, "checks_and_errors": {"resistance": "This method missed its lab check. On sharp joins of 27 pairs of elemental metals, the main method differed from the resistances measured in cold, mostly sputtered multilayers by a factor of 1.8 on average, with 16 too high, and several off by over threefold. A magnet counted by a quarter of the sum of its two spins' resistances. Without the 4 pairs that mix most in those samples the mean factor was 1.6. Where two pairs' measurements differ by over 75%, it ordered them rightly 83% of the time. Through a layer of h-BN it was many orders of magnitude under the one measurement, whose transferred sheet may not have been in clean contact. We found no usable measurement for a conducting liner, a residue or a compound's join. As a second code, SIESTA with TBtrans repeated 88 of our smaller junctions in PBEsol, on the same structures and by the same formula. Of those, 53 had a liner or residue, and 81 were drawn at random. It gave no result on 2 more. It hadn't finished 2 more. Our DFT code's whole resistance differed from SIESTA's by a median 1.9%, and by at most 17%.", "adhesion": "Works of adhesion missed our lab check, on 12 similar pairs, nearly all with Cu. Clean cells at 0 K differed from the measurements, most of which were made hot, by 99% of their size on average (10 too high).", "our_tests_of_these_stacks": "In 12 stacks, longer leads with refined k-points moved the resistance by under 4%, but by 9% through graphene. In eight, denser k-points moved the work by under 1%. Relaxing 4 Å more of each lead moved the work by up to 3%, and the resistance by up to 4% in six joins and by 5, 9 and 21% through three crystalline films. In 11 such stacks drawn at random, a search of twice the effort from another seed found a form over 0.01 J/m² lower once, by 0.08 J/m². The match matters more: Mo(001) | TiN(001) | Mo(001) had about three times the resistance and twice the adhesion with Mo[100] along TiN[110], atom for atom, as with their cube axes aligned, at 8:9 cells.", "limits": "The film has no vacancies or grain boundaries, and its atoms are at rest, so it lacks a real film's own resistivity, and its resistance needn't rise with its thickness. A real liner is often amorphous, off its formula or oxidised. A small repeat has no widely spaced misfit dislocations, and fixes the crystals' orientation and strain."}, "layers_in_r²SCAN": {"lower Mo": {"crystal": "bcc", "surface_cells": 14, "principal_strains_in_the_plane_percent": [0.0, -0.7], "strain_along_the_normal_percent": 0.4}, "Ir": {"crystal": "fcc", "surface_cells": 15, "principal_strains_in_the_plane_percent": [1.5, 0.1], "height_from_its_lowest_atom_to_its_highest_A": 6.91, "mean_and_largest_distance_of_an_atom_from_its_crystal's_site_A": [0.08, 0.16], "least_angle_between_its_closest_rows_and_those_of_the_crystal_below_deg": 11}, "upper Mo": {"crystal": "bcc", "surface_cells": 14, "principal_strains_in_the_plane_percent": [0.0, -0.7], "strain_along_the_normal_percent": 0.4, "least_angle_between_its_closest_rows_and_those_of_the_crystal_below_deg": 11}, "atoms_added_to_the_lower_and_the_upper_lead's_perfect_face": [0, 0]}, "resistance": {"by_method": {"r²SCAN": {"specific_resistance_fOhm_m2": 1.69, "conductance_per_fOhm_m2": 0.392, "perfect_crystal's_ballistic_conductance_per_fOhm_m2": 1.17, "percent_of_channels_reflected": 66.4, "change_in_the_resistance_on_every_other_k_point_percent": -1.9}, "PBEsol": {"specific_resistance_fOhm_m2": 1.58, "conductance_per_fOhm_m2": 0.416, "perfect_crystal's_ballistic_conductance_per_fOhm_m2": 1.21, "percent_of_channels_reflected": 65.5, "change_in_the_resistance_on_every_other_k_point_percent": -0.9}, "LAK": {"specific_resistance_fOhm_m2": 1.84, "conductance_per_fOhm_m2": 0.3659, "perfect_crystal's_ballistic_conductance_per_fOhm_m2": 1.12, "percent_of_channels_reflected": 67.4, "change_in_the_resistance_on_every_other_k_point_percent": -2.4}}, "range_across_methods_as_percent_of_their_mean": 15.7, "what_it_adds_to_a_via_of_10_by_10_nm_in_r²SCAN_ohm": 16.9}, "adhesion": {"Ir | upper Mo": {"work_of_adhesion_J_m2": {"r²SCAN": 5.19, "PBEsol": 5.39, "RPBE": 4.39}, "work_functions_of_the_parted_faces_in_r²SCAN_eV": {"lower half": 5.49, "upper half": 4.54}}}, "with_copper_for_comparison": {"Cu(111) | 4 atomic planes of Ir(111) | Cu(111)": {"specific_resistance_fOhm_m2": {"r²SCAN": 0.525, "PBEsol": 0.517, "LAK": 0.58}, "work_of_adhesion_J_m2": {"r²SCAN": 3.33, "PBEsol": 3.5, "RPBE": 2.57}}}, "bonds_and_charges_in_r²SCAN": {"lower Mo | Ir": {"spacing_of_the_two_first_layers_A": 2.28, "their_ranges_of_heights_A": [0.14, 0.22], "pairs_of_the_two_materials": {"Mo-Ir": {"shortest_A": 2.48, "within_3.43_A": {"per_nm2": 45.1, "mean_A": 2.86}}}, "atoms_at_the_interface": {"lower Mo": {"Mo": {"atoms": 14, "mean_bader_charge_e": 0.32}}, "Ir": {"Ir": {"atoms": 15, "mean_bader_charge_e": -0.32}}}}, "Ir | upper Mo": {"spacing_of_the_two_first_layers_A": 2.28, "their_ranges_of_heights_A": [0.23, 0.13], "pairs_of_the_two_materials": {"Ir-Mo": {"shortest_A": 2.48, "within_3.43_A": {"per_nm2": 44.1, "mean_A": 2.84}}}, "atoms_at_the_interface": {"Ir": {"Ir": {"atoms": 15, "mean_bader_charge_e": -0.32}}, "upper Mo": {"Mo": {"atoms": 14, "mean_bader_charge_e": 0.32}}}}, "the leads' deeper relaxed planes": {"lower Mo": {"Mo": {"atoms": 28, "mean_bader_charge_e": 0.02}}, "upper Mo": {"Mo": {"atoms": 28, "mean_bader_charge_e": 0.02}}}, "net_bader_charge_e_per_nm2": {"lower Mo": 4.9, "Ir": -9.8, "upper Mo": 4.9}}, "structure": {"about": "The relaxed slab. Its first 28 atoms and its next 28 are perfect crystal, which the lower and the upper lead continue.", "cell_A": [[8.1762, 0.0, 0.0], [1.4638, 11.928, 0.0], [0.0, 0.0, 43.0]], "atoms_A": [["Mo", 6.049, 1.704, 8.736], ["Mo", 6.947, 4.26, 8.736], ["Mo", 7.845, 6.816, 8.736], ["Mo", 8.742, 9.372, 8.736], ["Mo", 0.0, 0.0, 8.736], ["Mo", 0.898, 2.556, 8.736], ["Mo", 1.795, 5.112, 8.736], ["Mo", 2.693, 7.668, 8.736], ["Mo", 3.591, 10.224, 8.736], ["Mo", 3.025, 0.852, 8.736], ["Mo", 3.922, 3.408, 8.736], ["Mo", 4.82, 5.964, 8.736], ["Mo", 5.718, 8.52, 8.736], ["Mo", 6.615, 11.076, 8.736], ["Mo", 7.562, 2.13, 6.5], ["Mo", 8.459, 4.686, 6.5], ["Mo", 1.181, 7.242, 6.5], ["Mo", 2.078, 9.798, 6.5], ["Mo", 1.512, 0.426, 6.5], ["Mo", 2.41, 2.982, 6.5], ["Mo", 3.308, 5.538, 6.5], ["Mo", 4.205, 8.094, 6.5], ["Mo", 5.103, 10.65, 6.5], ["Mo", 4.537, 1.278, 6.5], ["Mo", 5.435, 3.834, 6.5], ["Mo", 6.332, 6.39, 6.5], ["Mo", 7.23, 8.946, 6.5], ["Mo", 8.128, 11.502, 6.5], ["Mo", 7.161, 1.84, 33.41], ["Mo", 7.727, 11.212, 33.41], ["Mo", 6.829, 8.656, 33.41], ["Mo", 5.931, 6.1, 33.41], ["Mo", 5.034, 3.544, 33.41], ["Mo", 4.136, 0.988, 33.41], ["Mo", 4.702, 10.36, 33.41], ["Mo", 3.804, 7.804, 33.41], ["Mo", 2.907, 5.248, 33.41], ["Mo", 2.009, 2.692, 33.41], ["Mo", 1.111, 0.136, 33.41], ["Mo", 1.677, 9.508, 33.41], ["Mo", 8.956, 6.952, 33.41], ["Mo", 8.058, 4.396, 33.41], ["Mo", 0.497, 2.266, 35.646], ["Mo", 9.239, 11.638, 35.646], ["Mo", 8.341, 9.082, 35.646], ["Mo", 7.444, 6.526, 35.646], ["Mo", 6.546, 3.97, 35.646], ["Mo", 5.648, 1.414, 35.646], ["Mo", 6.214, 10.786, 35.646], ["Mo", 5.317, 8.23, 35.646], ["Mo", 4.419, 5.674, 35.646], ["Mo", 3.521, 3.118, 35.646], ["Mo", 2.624, 0.562, 35.646], ["Mo", 3.19, 9.934, 35.646], ["Mo", 2.292, 7.378, 35.646], ["Mo", 1.394, 4.822, 35.646], ["Mo", 1.712, 0.54, 15.46], ["Mo", 2.415, 3.105, 15.45], ["Mo", 3.221, 5.628, 15.382], ["Mo", 4.158, 8.084, 15.446], ["Mo", 5.152, 10.558, 15.49], ["Mo", 4.616, 1.173, 15.519], ["Mo", 5.316, 3.808, 15.483], ["Mo", 6.261, 6.394, 15.449], ["Mo", 7.274, 8.929, 15.438], ["Mo", 8.245, 11.451, 15.411], ["Mo", 7.568, 2.074, 15.385], ["Mo", 8.272, 4.636, 15.434], ["Mo", 1.112, 7.26, 15.43], ["Mo", 2.176, 9.856, 15.435], ["Mo", 3.068, 0.858, 13.218], ["Mo", 3.911, 3.401, 13.215], ["Mo", 4.778, 5.959, 13.201], ["Mo", 5.716, 8.511, 13.202], ["Mo", 6.656, 11.062, 13.212], ["Mo", 6.055, 1.692, 13.216], ["Mo", 6.904, 4.252, 13.198], ["Mo", 7.815, 6.808, 13.196], ["Mo", 8.763, 9.362, 13.189], ["Mo", 0.05, -0.011, 13.203], ["Mo", 0.899, 2.559, 13.219], ["Mo", 1.751, 5.134, 13.212], ["Mo", 2.675, 7.708, 13.187], ["Mo", 3.627, 10.247, 13.203], ["Mo", 4.543, 1.273, 10.98], ["Mo", 5.428, 3.831, 10.977], ["Mo", 6.329, 6.39, 10.967], ["Mo", 7.234, 8.947, 10.966], ["Mo", 8.135, 11.502, 10.973], ["Mo", 7.563, 2.124, 10.98], ["Mo", 8.45, 4.679, 10.968], ["Mo", 1.175, 7.239, 10.961], ["Mo", 2.085, 9.804, 10.959], ["Mo", 1.522, 0.435, 10.97], ["Mo", 2.411, 2.988, 10.982], ["Mo", 3.301, 5.541, 10.977], ["Mo", 4.205, 8.096, 10.971], ["Mo", 5.109, 10.649, 10.976], ["Ir", 6.323, 9.551, 17.77], ["Ir", 3.63, 9.57, 17.674], ["Ir", 8.988, 9.496, 17.618], ["Ir", 6.176, 0.061, 17.799], ["Ir", 3.48, 0.04, 17.723], ["Ir", 2.133, 11.871, 17.689], ["Ir", 7.637, 2.43, 17.84], ["Ir", 4.92, 2.421, 17.798], ["Ir", 2.128, 2.305, 17.818], ["Ir", 0.96, 4.748, 17.757], ["Ir", 6.355, 4.774, 17.676], ["Ir", 3.641, 4.688, 17.721], ["Ir", 2.343, 7.135, 17.678], ["Ir", 7.687, 7.133, 17.625], ["Ir", 5.022, 7.1, 17.737], ["Ir", 7.708, 10.349, 19.939], ["Ir", 4.953, 10.349, 19.985], ["Ir", 2.249, 10.328, 19.953], ["Ir", 7.603, 0.791, 19.993], ["Ir", 4.849, 0.787, 20.03], ["Ir", 2.137, 0.76, 20.019], ["Ir", 0.831, 3.181, 20.013], ["Ir", 6.266, 3.168, 20.031], ["Ir", 3.54, 3.15, 20.001], ["Ir", 2.248, 5.573, 19.955], ["Ir", 7.696, 5.555, 19.95], ["Ir", 4.964, 5.546, 19.957], ["Ir", 3.61, 7.969, 19.946], ["Ir", 9.077, 7.947, 19.918], ["Ir", 6.344, 7.945, 19.93], ["Ir", 9.075, 11.137, 22.19], ["Ir", 6.37, 11.115, 22.161], ["Ir", 3.615, 11.119, 22.207], ["Ir", 0.783, 1.59, 22.227], ["Ir", 6.25, 1.568, 22.199], ["Ir", 3.516, 1.594, 22.217], ["Ir", 2.163, 3.982, 22.196], ["Ir", 7.612, 3.964, 22.189], ["Ir", 4.895, 3.991, 22.189], ["Ir", 3.593, 6.367, 22.114], ["Ir", 0.853, 6.358, 22.131], ["Ir", 6.319, 6.387, 22.143], ["Ir", 5.01, 8.748, 22.115], ["Ir", 2.257, 8.749, 22.151], ["Ir", 7.723, 8.777, 22.125], ["Ir", 0.868, 0.042, 24.53], ["Ir", 7.694, 11.891, 24.468], ["Ir", 5.003, 11.915, 24.376], ["Ir", 2.17, 2.404, 24.522], ["Ir", 7.518, 2.402, 24.463], ["Ir", 4.841, 2.438, 24.412], ["Ir", 3.504, 4.761, 24.469], ["Ir", 0.724, 4.794, 24.386], ["Ir", 6.222, 4.849, 24.43], ["Ir", 4.936, 7.112, 24.347], ["Ir", 2.223, 7.113, 24.303], ["Ir", 7.733, 7.231, 24.328], ["Ir", 6.379, 9.491, 24.42], ["Ir", 3.686, 9.478, 24.345], ["Ir", 9.188, 9.594, 24.458], ["Mo", 2.58, 0.581, 26.708], ["Mo", 3.069, 9.982, 26.732], ["Mo", 2.288, 7.426, 26.762], ["Mo", 1.577, 4.862, 26.713], ["Mo", 0.562, 2.242, 26.715], ["Mo", 9.141, 11.579, 26.709], ["Mo", 8.146, 8.967, 26.682], ["Mo", 7.444, 6.4, 26.688], ["Mo", 6.629, 3.878, 26.761], ["Mo", 5.693, 1.426, 26.7], ["Mo", 6.167, 10.883, 26.655], ["Mo", 5.244, 8.342, 26.627], ["Mo", 4.542, 5.708, 26.665], ["Mo", 3.595, 3.12, 26.699], ["Mo", 4.137, 0.999, 28.945], ["Mo", 4.662, 10.374, 28.933], ["Mo", 3.8, 7.816, 28.93], ["Mo", 2.951, 5.255, 28.948], ["Mo", 2.038, 2.698, 28.951], ["Mo", 1.091, 0.143, 28.957], ["Mo", 1.628, 9.516, 28.943], ["Mo", 8.955, 6.947, 28.927], ["Mo", 8.102, 4.374, 28.934], ["Mo", 7.177, 1.8, 28.959], ["Mo", 7.69, 11.189, 28.942], ["Mo", 6.787, 8.65, 28.926], ["Mo", 5.945, 6.108, 28.931], ["Mo", 5.075, 3.55, 28.946], ["Mo", 5.649, 1.412, 31.175], ["Mo", 6.208, 10.787, 31.169], ["Mo", 5.311, 8.235, 31.166], ["Mo", 4.426, 5.677, 31.169], ["Mo", 3.525, 3.117, 31.18], ["Mo", 2.62, 0.56, 31.18], ["Mo", 3.183, 9.933, 31.173], ["Mo", 2.291, 7.383, 31.166], ["Mo", 1.404, 4.829, 31.178], ["Mo", 0.502, 2.268, 31.184], ["Mo", 9.232, 11.631, 31.187], ["Mo", 8.332, 9.073, 31.175], ["Mo", 7.443, 6.519, 31.164], ["Mo", 6.553, 3.967, 31.169]]}, "run_times": ["r²SCAN relaxation of a bulk crystal, in our DFT code, 2 runs (1 atoms): 5 to 6 s each on 8 vCPUs (AMD EPYC).", "r²SCAN relaxation of the bulk crystals on their common plane lattice, in our DFT code (1 atoms): 102 s on 16 vCPUs (AMD EPYC 9755).", "search for the stack's forms with the learned potentials PET-MAD-XS and PET-MAD, 2 runs (200 atoms): 786 to 1,014 s each on 16 vCPUs (AMD EPYC, Intel Xeon).", "r²SCAN relaxation of the stack, in our DFT code, 4 runs (199 to 201 atoms): 2,411 to 6,204 s each on 32 vCPUs (AMD EPYC, Intel Xeon).", "r²SCAN single point of a strained bulk crystal, in our DFT code (1 atoms): 39 s on 16 vCPUs (AMD EPYC).", "r²SCAN single point, in our DFT code, 3 runs (70 to 200 atoms): 73 to 188 s each on one H100.", "r²SCAN relaxation of one of the parted halves, in our DFT code (130 atoms): 44 s on one H100.", "PBEsol relaxation of a bulk crystal, in our DFT code (1 atoms): 7 s on 8 vCPUs (AMD EPYC).", "PBEsol single point, in our DFT code, 3 runs (70 to 200 atoms): 35 to 99 s each on one H100.", "RPBE relaxation of a bulk crystal, in our DFT code (1 atoms): 7 s on 8 vCPUs (AMD EPYC).", "RPBE single point, in our DFT code, 3 runs (70 to 200 atoms): 37 to 110 s each on one H100.", "r²SCAN relaxation of one of the parted halves, in our DFT code (70 atoms): 561 s on 16 vCPUs (Intel Xeon).", "r²SCAN single point, in our DFT code, in which at least one calculation stopped for want of memory: 1,125 s on 16 vCPUs (Intel Xeon).", "PBEsol single point, in our DFT code, in which at least one calculation stopped for want of memory: 243 s on 16 vCPUs (Intel Xeon).", "RPBE single point, in our DFT code, in which at least one calculation stopped for want of memory: 236 s on 16 vCPUs (Intel Xeon).", "r²SCAN transmission in our DFT code (340 atoms): 288 s on one H100.", "PBEsol transmission in our DFT code (340 atoms): 165 s on one H100.", "LAK transmission in our DFT code (340 atoms): 280 s on one H100."]}